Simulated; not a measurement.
{"formula": "Mg4PdSn", "space_group": "C2/c", "property": "orbital make-up of the electronic states", "method": {"name": "r²SCAN, with Löwdin's projections of the states", "program": "our DFT code", "known_error": "In our tests on 61 crystals, our DFT code and VASP agreed within 0.05 eV on a centre and 1 point on a share nine times in ten, but another choice of orbitals often changes a share by 10 to 60% of itself, and typically moves a centre by 0.1 eV, or by 0.3 for an early metal's d and 0.7 for a metal's p."}, "notes": ["Our DFT code projects the states on free atoms' orbitals, made orthogonal by Löwdin's method, and our own script averages over energy, so counts and shares are approximate.", "A shell's centre is the mean energy of the middle 80% of its filled states, over all its element's atoms, and its marks are the means around their 10% and 90% points. Its count includes its share of the bonds, so a formally empty shell has one too.", "Energies are from the Fermi level, and states are counted down to −12 eV, or −17 for Sn 5s and Sn 5p. A shell may have gaps between its marks, so its centre is a mean and needn't be a level. Weight in a distant band can pull a mark far out, and the centre too.", "Densities of states are of both spins, and are converged to about 5%, except beside narrow peaks and in dips. Those at the Fermi level are averaged over about 0.1 eV, so beside a steep edge they take in its tail.", "These states are calculated without spin–orbit coupling, which would split Sn 5p."], "caution": "Some of these results are doubtful; see the notes after them.", "values": {"filled_shells": {"Pd 4d": {"electrons_per_atom": 9.7, "centre_eV": -3.44, "lower_mark_eV": -4.5, "upper_mark_eV": -2.1}, "Sn 5s": {"electrons_per_atom": 1.8, "centre_eV": -7.45, "lower_mark_eV": -8.8, "upper_mark_eV": -3.1}, "Sn 5p": {"electrons_per_atom": 4.2, "centre_eV": -2.56, "lower_mark_eV": -4.8, "upper_mark_eV": -0.7}}, "states_at_the_fermi_level_per_eV_per_atom": 0.33, "mean_states_per_eV_per_atom_in_ranges_from_the_fermi_level": {"−1.5 to 0 eV": 0.35, "−0.3 to 0 eV": 0.36, "0 to 0.3 eV": 0.32, "0 to 1.5 eV": 0.32}, "shares_at_the_fermi_level_percent": {"Sn 5p": 24, "Pd 4d": 5, "Sn 5s": 2, "the rest": 69}, "states_at_the_fermi_level_per_eV_per_atom_of_its_element": {"Pd 4d": 0.093, "Sn 5s": 0.043, "Sn 5p": 0.48}}, "structure": {"cell": {"a": 7.946, "b": 12.567, "c": 5.532, "beta": 108.95}, "sites": [["Mg", "8f", 0.1059, 0.1708, 0.0489], ["Mg", "8f", 0.2137, 0.4239, 0.3637], ["Pd", "4e", 0, 0.0036, 0.25], ["Sn", "4e", 0, 0.6291, 0.25]], "relaxed_in": "r²SCAN", "starting_structure": "a calculated one from the Alexandria database"}, "ground_state": {"method": "r²SCAN", "program": "our DFT code", "energy_above_hull_meV_per_atom": 69, "magnetic_order": "none"}, "notes_on_the_results": {"notes": ["Within 1.5 eV of the Fermi level the density of states, per eV and atom and averaged over about 0.1 eV, is highest (0.42) at the lower end of that range. Within 1.5 eV of the Fermi level it is lowest (0.26) at −0.90 eV.", "The rest of the states lies in shells that aren't named, such as most elements' outer s, or in no orbital, as between the atoms. At the Fermi level it is so large that the named shells are a poor description. Most metals' empty p shells aren't projected on, so their neighbours' counts and shares take in part of that weight."]}, "run_times": {"this_property": ["Our DFT code, r²SCAN single point with density of states (12 atoms, 252 k-points, 1,300-point k-mesh for the density of states): 44 s on 16 vCPUs (AMD EPYC)."]}}